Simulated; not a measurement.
{"material": "amorphous Sc₁O₁.₂₉N₀.₁₄ on monolayer MoS₂", "family": "amorphous insulators on monolayer channels", "design": {"channel": "MoS2", "host": "Sc", "guest": null, "share": 0.2, "nitrogen": 0.1}, "what": "one periodic stack of amorphous Sc₁O₁.₂₉N₀.₁₄ and monolayer MoS₂, with two interfaces", "formula": "Mo12Sc49H8N7O67S24", "method": "A stack is periodic, with one perfect trigonal prismatic sheet of 12 formula units between the two faces of a film of the insulator. The film was melted and quenched alone by the learned potential PET-MAD, with every mass set to 25 u, and four hydrogens on each face, which extra anions balance (two H₂O in an oxide). Restraints kept it within 21 Å, the anions apart, and each hydrogen on an anion near its face. That potential, with D3's dispersion, laid the sheet on the film and set the stack's height. Then r²SCAN+rVV10 relaxed its atoms for up to about eight steps at Γ, and r²SCAN at one other k-point lined up the sheet and the film's middle by the potentials at their atoms. The insulator's edges are medians over 6 cells of the glass alone, which PET-MAD quenched and r²SCAN relaxed. They are from PBE0 with 1/ε∞ of exact exchange, in one snapshot of PET-MAD's zero-point and 300 K vibrations. The sheet is cut from the 2H crystal, as r²SCAN+rVV10 relaxes that. Its edges are the free sheet's in HSE06, each moved as spin–orbit coupling moves r²SCAN's. The code is our DFT code, but for the crystal, the spin–orbit shifts and the glass's ε∞, which are VASP's.", "check_against_measurements": {"summary": "This method failed its check, against 20 barriers for holes by photoemission on MoS₂ and WS₂ of one or more layers. A change of insulator was 1.31 eV off (root mean square), where 0.5 was allowed and predicting no change gives 1.28. The values were 1.0 eV off, and the worst, one each of TiO₂ and ZnO, 2.5 eV. Three changes of channel on silica were 0.95 eV off, against 0.57. Six conduction edges by internal photoemission were from 0.4 eV too low to 1.4 eV too high. These figures are from before hydrogen was tethered to the anions in the melt. The channel's gap, which the barrier for electrons subtracts, is unchecked, as are the density, the permittivity and the bonds.", "properties": {}}, "caveats": ["The barriers rest on the dipoles of the film's faces, which the potential and the assumed amount of hydrogen set, and the standard errors leave that out. The potential feels no long-range field, and nothing keeps a film unpolarised. So a stack's barriers are for the film's middle, between faces whose own can differ by 2 eV. An insulator that is grown on a sheet may meet it quite differently, and its screening of the sheet's gap isn't included.", "A stack has a gap if r²SCAN gives it over 0.3 eV at its one k-point. The others are averaged in, and the mean is unsound if they are the majority.", "By our own rule, a cell is partly crystallised if its cations' strongest Bragg peak is over half a perfect crystal's. Glassy ones have 0.15 to 0.4 of it, and some lie between.", "The hybrid's gaps of these glasses can miss those of real films by about 2 eV either way. Silica's is 9.9 eV against a measured 8.9 (Afanas'ev and Stesmans, 2000).", "The quick quench leaves defects in some films, such as molecules of water, or silicon with under four anions."], "this_stack": {"electron_barrier_ev": 2.884, "hole_barrier_ev": 0.083, "r2scan_gap_at_one_k_point_ev": 0.902}, "mean_of_all_stacks": {"electron_barrier_ev": 2.758, "hole_barrier_ev": 0.209, "percent_with_a_gap": 100.0}, "partly_crystallised": false, "strongest_bragg_peak_of_the_cations": 0.321, "closest_pair_across_without_hydrogen": {"atoms": "S–O", "angstrom": 2.91}, "hydrogens_on_no_anion": 0, "oxygens_with_two_or_more_hydrogens": 0, "quench_ps": 15.3, "structure_from_learned_potential": {"lattice_angstrom": [[11.0, 0.0, 0.0], [-5.5, 9.526, 0.0], [0.0, 0.0, 23.369]], "sites_fractional": [["Mo", 0.1482, 0.6599, 0.0633], ["S", 0.8159, 0.326, 0.9969], ["S", 0.8155, 0.3265, 0.13], ["Mo", 0.3148, 0.9919, 0.063], ["S", 0.9818, 0.6581, 0.9963], ["S", 0.9822, 0.6596, 0.13], ["Mo", 0.1477, 0.1579, 0.0627], ["S", 0.8168, 0.8258, 0.9974], ["S", 0.8172, 0.8267, 0.1295], ["Mo", 0.317, 0.4928, 0.0634], ["S", 0.9817, 0.1586, 0.9964], ["S", 0.9815, 0.157, 0.1298], ["Mo", 0.4815, 0.8246, 0.0633], ["S", 0.1498, 0.492, 0.9988], ["S", 0.1501, 0.4944, 0.1294], ["Mo", 0.4813, 0.3249, 0.0633], ["S", 0.149, 0.9921, 0.9963], ["S", 0.1492, 0.9928, 0.1296], ["Mo", 0.6491, 0.6587, 0.0636], ["S", 0.3155, 0.3256, 0.9965], ["S", 0.3122, 0.3251, 0.1285], ["Mo", 0.8162, 0.9922, 0.0633], ["S", 0.4828, 0.6588, 0.9968], ["S", 0.4824, 0.6592, 0.1306], ["Mo", 0.6485, 0.1586, 0.0632], ["S", 0.3148, 0.8249, 0.9967], ["S", 0.3145, 0.8257, 0.1296], ["Mo", 0.8157, 0.4929, 0.0634], ["S", 0.4822, 0.159, 0.9964], ["S", 0.4813, 0.1574, 0.1297], ["Mo", 0.9835, 0.8256, 0.0631], ["S", 0.649, 0.4919, 0.9969], ["S", 0.6485, 0.4915, 0.1299], ["Mo", 0.9817, 0.3242, 0.0638], ["S", 0.6497, 0.9917, 0.9968], ["S", 0.6485, 0.9914, 0.1298], ["Sc", 0.4965, 0.5934, 0.7547], ["O", 0.4426, 0.6602, 0.4684], ["O", 0.6083, 0.2074, 0.7855], ["O", 0.2814, 0.6662, 0.5497], ["O", 0.461, 0.7225, 0.8007], ["Sc", 0.1239, 0.6268, 0.602], ["O", 0.2833, 0.1026, 0.8109], ["O", 0.319, 0.5471, 0.7176], ["O", 0.7886, 0.2697, 0.5466], ["O", 0.9126, 0.2224, 0.7245], ["Sc", 0.9572, 0.7913, 0.4244], ["Sc", 0.4406, 0.548, 0.3888], ["O", 0.4809, 0.4139, 0.7796], ["Sc", 0.1256, 0.9286, 0.7722], ["Sc", 0.4218, 0.0366, 0.8039], ["Sc", 0.0541, 0.6037, 0.8328], ["O", 0.9262, 0.9091, 0.6155], ["O", 0.7316, 0.1656, 0.2575], ["Sc", 0.7358, 0.8126, 0.3203], ["Sc", 0.9174, 0.1811, 0.296], ["Sc", 0.2389, 0.9665, 0.5304], ["O", 0.1581, 0.3062, 0.7964], ["Sc", 0.9519, 0.0342, 0.5231], ["O", 0.923, 0.147, 0.4575], ["O", 0.1201, 0.6298, 0.282], ["Sc", 0.1826, 0.6571, 0.4304], ["O", 0.4005, 0.1318, 0.4801], ["O", 0.5136, 0.1055, 0.3442], ["Sc", 0.5678, 0.9823, 0.2969], ["O", 0.2211, 0.3168, 0.4668], ["O", 0.9342, 0.3521, 0.3538], ["Sc", 0.051, 0.0026, 0.3289], ["O", 0.1862, 0.4561, 0.6151], ["O", 0.8609, 0.544, 0.8013], ["O", 0.6455, 0.6223, 0.3635], ["O", 0.8912, 0.9893, 0.28], ["N", 0.7256, 0.4627, 0.6896], ["N", 0.4294, 0.3145, 0.2468], ["Sc", 0.3838, 0.9871, 0.4146], ["Sc", 0.7117, 0.8211, 0.6156], ["N", 0.0422, 0.9108, 0.4974], ["O", 0.7542, 0.0356, 0.8065], ["Sc", 0.5091, 0.9382, 0.6477], ["O", 0.6208, 0.1591, 0.663], ["O", 0.4056, 0.5489, 0.2897], ["Sc", 0.2359, 0.2895, 0.6095], ["Sc", 0.3832, 0.6171, 0.633], ["Sc", 0.6129, 0.647, 0.5076], ["O", 0.5765, 0.6538, 0.6747], ["O", 0.0292, 0.1736, 0.5869], ["Sc", 0.3257, 0.6775, 0.3059], ["Sc", 0.0723, 0.3162, 0.4133], ["Sc", 0.772, 0.347, 0.6231], ["O", 0.2151, 0.8115, 0.8093], ["O", 0.4516, 0.0074, 0.5747], ["O", 0.7035, 0.3228, 0.4447], ["O", 0.7294, 0.4338, 0.3322], ["O", 0.7462, 0.0791, 0.3558], ["Sc", 0.688, 0.4946, 0.4155], ["O", 0.2009, 0.0246, 0.2729], ["Sc", 0.9525, 0.5535, 0.3344], ["Sc", 0.6071, 0.8748, 0.8477], ["O", 0.1201, 0.8124, 0.5917], ["Sc", 0.2886, 0.2403, 0.747], ["O", 0.5262, 0.8032, 0.5945], ["Sc", 0.963, 0.1286, 0.7907], ["Sc", 0.9318, 0.5781, 0.7172], ["Sc", 0.8986, 0.4349, 0.4911], ["O", 0.3836, 0.8654, 0.2608], ["Sc", 0.5815, 0.4866, 0.2904], ["O", 0.7229, 0.9797, 0.668], ["Sc", 0.7449, 0.9831, 0.4351], ["O", 0.5858, 0.3194, 0.5836], ["O", 0.0864, 0.3249, 0.2454], ["O", 0.2868, 0.0484, 0.7049], ["Sc", 0.7233, 0.2511, 0.3662], ["Sc", 0.4369, 0.167, 0.6379], ["O", 0.0431, 0.7805, 0.708], ["Sc", 0.3428, 0.2513, 0.4341], ["Sc", 0.5924, 0.1797, 0.5171], ["O", 0.4879, 0.968, 0.8736], ["O", 0.0956, 0.2109, 0.3425], ["O", 0.2509, 0.1056, 0.5935], ["O", 0.283, 0.8082, 0.3652], ["N", 0.016, 0.0188, 0.74], ["Sc", 0.1912, 0.8372, 0.2901], ["Sc", 0.9194, 0.7395, 0.5518], ["O", 0.4213, 0.4925, 0.572], ["O", 0.7149, 0.6482, 0.5812], ["O", 0.9343, 0.5597, 0.5574], ["Sc", 0.2763, 0.4956, 0.5156], ["O", 0.246, 0.5378, 0.3789], ["O", 0.1005, 0.5602, 0.7577], ["O", 0.9772, 0.4713, 0.6582], ["Sc", 0.6958, 0.1119, 0.7377], ["Sc", 0.3798, 0.1663, 0.3118], ["Sc", 0.1053, 0.4092, 0.7026], ["Sc", 0.5903, 0.4857, 0.6336], ["N", 0.4088, 0.349, 0.3548], ["Sc", 0.1105, 0.9385, 0.6521], ["Sc", 0.2686, 0.3496, 0.2847], ["O", 0.0063, 0.7909, 0.3335], ["O", 0.7084, 0.778, 0.8658], ["O", 0.3084, 0.7501, 0.6623], ["Sc", 0.462, 0.8381, 0.5169], ["O", 0.2506, 0.0618, 0.3846], ["O", 0.4077, 0.323, 0.6672], ["O", 0.0894, 0.4613, 0.4769], ["N", 0.9766, 0.6021, 0.4192], ["O", 0.7179, 0.6765, 0.2542], ["O", 0.2849, 0.842, 0.4767], ["O", 0.8643, 0.8998, 0.39], ["O", 0.4822, 0.9432, 0.74], ["O", 0.7884, 0.651, 0.4733], ["Sc", 0.3104, 0.7322, 0.7497], ["O", 0.0837, 0.4637, 0.8702], ["O", 0.5699, 0.0104, 0.4607], ["Sc", 0.6586, 0.4044, 0.7725], ["O", 0.1532, 0.2522, 0.6861], ["O", 0.5501, 0.8076, 0.3325], ["Sc", 0.944, 0.0902, 0.6652], ["O", 0.5142, 0.4614, 0.4567], ["N", 0.7329, 0.8777, 0.515], ["H", 0.4242, 0.2804, 0.2062], ["H", 0.728, 0.207, 0.2216], ["H", 0.0831, 0.3841, 0.2157], ["H", 0.7521, 0.7117, 0.2164], ["H", 0.1717, 0.3753, 0.8256], ["H", 0.7323, 0.7335, 0.8954], ["H", 0.0924, 0.4484, 0.9102], ["H", 0.4174, 0.9239, 0.903]]}, "structure_after_r2scan": {"lattice_angstrom": [[11.0, 0.0, 0.0], [-5.5, 9.526, 0.0], [0.0, 0.0, 23.369]], "sites_fractional": [["Mo", 0.1536, 0.6352, 0.0537], ["S", 0.8195, 0.3016, 0.9878], ["S", 0.8208, 0.3031, 0.1205], ["Mo", 0.3207, 0.9695, 0.0539], ["S", 0.9872, 0.6361, 0.9866], ["S", 0.9874, 0.6355, 0.1209], ["Mo", 0.153, 0.1353, 0.0534], ["S", 0.8223, 0.8031, 0.988], ["S", 0.8218, 0.8035, 0.121], ["Mo", 0.3211, 0.4698, 0.0543], ["S", 0.9868, 0.136, 0.9866], ["S", 0.9875, 0.136, 0.121], ["Mo", 0.487, 0.8021, 0.0539], ["S", 0.156, 0.4691, 0.9877], ["S", 0.1545, 0.4702, 0.1209], ["Mo", 0.4868, 0.3024, 0.0542], ["S", 0.154, 0.9689, 0.9868], ["S", 0.1544, 0.9697, 0.1209], ["Mo", 0.6542, 0.6363, 0.0543], ["S", 0.3206, 0.3029, 0.9869], ["S", 0.318, 0.3016, 0.1199], ["Mo", 0.8209, 0.9695, 0.0541], ["S", 0.4874, 0.6356, 0.9873], ["S", 0.4876, 0.6364, 0.1214], ["Mo", 0.6527, 0.135, 0.0541], ["S", 0.3196, 0.8016, 0.9873], ["S", 0.3198, 0.8019, 0.1207], ["Mo", 0.8204, 0.4697, 0.0538], ["S", 0.4871, 0.1366, 0.9872], ["S", 0.4866, 0.1354, 0.1213], ["Mo", 0.9882, 0.8027, 0.0542], ["S", 0.6533, 0.4695, 0.9872], ["S", 0.6538, 0.4692, 0.1211], ["Mo", 0.9881, 0.3027, 0.0541], ["S", 0.6542, 0.9688, 0.9871], ["S", 0.6532, 0.9684, 0.121], ["Sc", 0.4945, 0.5994, 0.7566], ["O", 0.4422, 0.666, 0.4716], ["O", 0.6125, 0.2172, 0.7875], ["O", 0.2855, 0.6751, 0.5538], ["O", 0.4534, 0.7234, 0.8045], ["Sc", 0.1263, 0.6367, 0.6052], ["O", 0.2839, 0.1103, 0.8149], ["O", 0.3173, 0.5528, 0.7202], ["O", 0.7904, 0.2782, 0.5494], ["O", 0.9168, 0.2301, 0.7287], ["Sc", 0.9604, 0.8018, 0.4274], ["Sc", 0.4371, 0.5504, 0.393], ["O", 0.4817, 0.4226, 0.7832], ["Sc", 0.1255, 0.9353, 0.7775], ["Sc", 0.4246, 0.05, 0.8019], ["Sc", 0.0449, 0.6059, 0.8358], ["O", 0.9283, 0.9153, 0.6203], ["O", 0.7311, 0.162, 0.2537], ["Sc", 0.7335, 0.8182, 0.3223], ["Sc", 0.9157, 0.1881, 0.2976], ["Sc", 0.242, 0.9743, 0.5336], ["O", 0.1645, 0.3095, 0.8028], ["Sc", 0.9512, 0.0425, 0.5264], ["O", 0.9258, 0.1557, 0.4594], ["O", 0.1208, 0.6353, 0.2831], ["Sc", 0.184, 0.6653, 0.4327], ["O", 0.4012, 0.1386, 0.4822], ["O", 0.5152, 0.116, 0.346], ["Sc", 0.5685, 0.9928, 0.2984], ["O", 0.2286, 0.3347, 0.465], ["O", 0.9331, 0.3595, 0.3546], ["Sc", 0.0493, 0.0089, 0.3304], ["O", 0.1864, 0.463, 0.6183], ["O", 0.8599, 0.5592, 0.8033], ["O", 0.6412, 0.628, 0.3654], ["O", 0.8898, 0.9953, 0.2815], ["N", 0.727, 0.4725, 0.6924], ["N", 0.4269, 0.3218, 0.247], ["Sc", 0.3861, 0.995, 0.4174], ["Sc", 0.7126, 0.8289, 0.6198], ["N", 0.0458, 0.9217, 0.5004], ["O", 0.7572, 0.0447, 0.8114], ["Sc", 0.5106, 0.9462, 0.6511], ["O", 0.6242, 0.1673, 0.6663], ["O", 0.4041, 0.5558, 0.2911], ["Sc", 0.2386, 0.297, 0.6138], ["Sc", 0.3837, 0.6254, 0.6356], ["Sc", 0.6139, 0.6538, 0.5105], ["O", 0.5759, 0.6611, 0.6774], ["O", 0.0331, 0.1805, 0.5906], ["Sc", 0.3295, 0.6875, 0.3087], ["Sc", 0.0726, 0.3259, 0.4143], ["Sc", 0.7746, 0.3548, 0.6259], ["O", 0.2111, 0.8134, 0.8152], ["O", 0.4547, 0.016, 0.5774], ["O", 0.705, 0.3328, 0.448], ["O", 0.729, 0.4419, 0.3345], ["O", 0.7465, 0.0887, 0.3568], ["Sc", 0.6943, 0.5075, 0.4183], ["O", 0.1988, 0.0292, 0.274], ["Sc", 0.9521, 0.5618, 0.3364], ["Sc", 0.6015, 0.8815, 0.8479], ["O", 0.1222, 0.821, 0.595], ["Sc", 0.2902, 0.2469, 0.7508], ["O", 0.5285, 0.812, 0.5982], ["Sc", 0.966, 0.139, 0.7954], ["Sc", 0.9337, 0.5888, 0.7195], ["Sc", 0.9007, 0.445, 0.4941], ["O", 0.3835, 0.8745, 0.2623], ["Sc", 0.5789, 0.4924, 0.293], ["O", 0.726, 0.9884, 0.6723], ["Sc", 0.7466, 0.9918, 0.437], ["O", 0.5879, 0.3273, 0.587], ["O", 0.0833, 0.3413, 0.2462], ["O", 0.2947, 0.0557, 0.7107], ["Sc", 0.7226, 0.2605, 0.3702], ["Sc", 0.4405, 0.1757, 0.6418], ["O", 0.0531, 0.7912, 0.7124], ["Sc", 0.3438, 0.2581, 0.4358], ["Sc", 0.5936, 0.1892, 0.5198], ["O", 0.4767, 0.9667, 0.8733], ["O", 0.0942, 0.2174, 0.3434], ["O", 0.2552, 0.1126, 0.5983], ["O", 0.2832, 0.8158, 0.3675], ["N", 0.0176, 0.0266, 0.7453], ["Sc", 0.1913, 0.8436, 0.2934], ["Sc", 0.9206, 0.7484, 0.5556], ["O", 0.421, 0.4983, 0.575], ["O", 0.7156, 0.6572, 0.584], ["O", 0.9364, 0.5694, 0.5605], ["Sc", 0.276, 0.5034, 0.5189], ["O", 0.2455, 0.5462, 0.3802], ["O", 0.0981, 0.5639, 0.7621], ["O", 0.9785, 0.4803, 0.6612], ["Sc", 0.7003, 0.1188, 0.7403], ["Sc", 0.3772, 0.172, 0.3131], ["Sc", 0.105, 0.4166, 0.7047], ["Sc", 0.5909, 0.493, 0.636], ["N", 0.4045, 0.3544, 0.3556], ["Sc", 0.1163, 0.9471, 0.6557], ["Sc", 0.2657, 0.3574, 0.2863], ["O", 0.0062, 0.796, 0.3356], ["O", 0.6959, 0.7801, 0.8727], ["O", 0.308, 0.7576, 0.6658], ["Sc", 0.4667, 0.8471, 0.5199], ["O", 0.2514, 0.0681, 0.3858], ["O", 0.4104, 0.3309, 0.6713], ["O", 0.091, 0.4713, 0.479], ["N", 0.9749, 0.609, 0.4216], ["O", 0.715, 0.6819, 0.2553], ["O", 0.2872, 0.8489, 0.4795], ["O", 0.8639, 0.9062, 0.3913], ["O", 0.4866, 0.9484, 0.7435], ["O", 0.7914, 0.6629, 0.4762], ["Sc", 0.3061, 0.7372, 0.7531], ["O", 0.0217, 0.4413, 0.8774], ["O", 0.5712, 0.0193, 0.4621], ["Sc", 0.6593, 0.4139, 0.7749], ["O", 0.1552, 0.2596, 0.6903], ["O", 0.55, 0.8176, 0.3339], ["Sc", 0.9471, 0.0961, 0.6696], ["O", 0.5178, 0.4674, 0.4583], ["N", 0.732, 0.8864, 0.5172], ["H", 0.4238, 0.2861, 0.2065], ["H", 0.7314, 0.2003, 0.2167], ["H", 0.0846, 0.4293, 0.2413], ["H", 0.7586, 0.7213, 0.2191], ["H", 0.1947, 0.3782, 0.8328], ["H", 0.675, 0.6909, 0.8881], ["H", 0.9508, 0.3715, 0.9019], ["H", 0.384, 0.8961, 0.8859]]}, "definitions": "The barrier for holes is the channel's valence edge less the insulator's, and that for electrons is the insulator's conduction edge less the channel's. By our own rule, the glass's valence edge passes over one filled level for every 20 anions, which in oxides usually puts it 0.2 to 0.7 eV under the highest, and with nitrogen can put it further. Its conduction edge passes over up to as many empty levels that are spread over fewer than ten atoms.", "run_times": ["r²SCAN and HSE06 on the channel in our DFT code, 2 runs (3 to 12 atoms): 8 to 30 s each on 16 vCPUs (AMD EPYC, Intel Xeon).", "melt, quench and vibrations of the glass with PET-MAD, 6 runs (107 atoms): 2,250 to 2,379 s each on 4 vCPUs (AMD EPYC).", "r²SCAN relaxation of the glass in our DFT code, 6 runs (107 atoms): 133 to 619 s each on 16 vCPUs (AMD EPYC, Intel Xeon).", "levels of the glass in our DFT code, once with HSE06 and twice with dielectric-dependent PBE0, 6 runs (107 atoms): 190 to 621 s each on 16 vCPUs (AMD EPYC, Intel Xeon).", "melt and quench of the film with PET-MAD, 16 runs (131 atoms): 972 to 2,315 s each on 4 vCPUs (AMD EPYC, Intel Xeon).", "relaxation of the sheet on the film with PET-MAD and D3, 16 runs (167 atoms): 292 to 710 s each on 4 vCPUs (AMD EPYC, Intel Xeon).", "r²SCAN+rVV10 relaxation of the stack in our DFT code, 16 runs (167 atoms): 60 to 296 s each on 16 vCPUs (AMD EPYC, Intel Xeon)."]}